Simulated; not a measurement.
{"formula": "La2Rh4AlSi3", "space_group": "P-4m2", "property": "optical response and colour of a metal", "method": {"name": "r²SCAN", "program": "dft", "known_error": "In our tests on 21 metals, its reflectance near 633 nm missed the measured one by 4 percentage points in the median, but by 19 to 28 in copper, TiN and AuAl₂, and in an earlier test by 38 in VN."}, "notes": ["The spectrum is that of independent particles, without local fields or spin–orbit coupling. The free electrons' damping isn't calculated, but taken as 0.1 eV. The transitions between bands are smeared by 0.1 eV, and their lifetimes, which would smooth peaks and dips, are left out.", "A reflectance is a flat surface's at normal incidence, and the colour is that of its mirror reflection in daylight. They and ε are means over polarisations. The film is free-standing and has that mean ε, and the sunlight is AM1.5G. The sphere is far smaller than the wavelength, and a value for a range is a mean over photon energy.", "r²SCAN misplaces the f levels of La, so the transitions from or to them are unreliable.", "The lowest plasmon is taken as the first energy at which ε₁ rises through zero with an ε₂ under 2, or under 5 if that zero is sharp. The strongest peak of energy loss can lie far higher. Over 8 eV ε₁ often grazes zero, so the plasmon can be many eV wide, and another zero could have counted. Its energy hasn't been tested against measurement."], "values": {"unscreened_plasma_energy_of_free_electrons_eV": 3.83, "least_unscreened_plasma_energy_over_polarisations_eV": 2.43, "polarisation_of_plasmon_and_onset": "across c", "lowest_plasmon_eV": 15.33, "interband_onset_eV": null, "reflectance_percent": {"450 nm": 45, "550 nm": 45, "633 nm": 52, "650 nm": 53}, "permittivity_at_633_nm": {"ε1": -1.8, "ε2": 14}, "interband_ε2": {"0.5 eV": 66, "0.75 eV": 55, "1 eV": 37, "1.25 eV": 25, "1.5 eV": 20, "2 eV": 13, "3 eV": 12, "5 eV": 8.1}, "plasmonic_quality_−ε1/ε2_at_633_nm": 0.13, "colour_CIELAB": {"L*": 74, "a*": 5, "b*": 2, "C*": 5}, "sunlight_absorbed_by_an_opaque_piece_percent": 42, "daylight_through_a_10_nm_film_percent": 33, "width_of_hyperbolic_range_eV": 0.0, "absorption_of_a_small_sphere_in_water_um2_per_um3": {"400 to 700 nm": 19, "700 to 1350 nm": 6.1}, "mean_interband_ε2_from_800_to_2500_nm": 40}, "structure": {"cell": {"a": 4.188, "c": 10.126}, "sites": [["La", "2g", 0, 0.5, 0.252], ["Rh", "1a", 0, 0, 0], ["Rh", "1b", 0.5, 0.5, 0], ["Rh", "2g", 0, 0.5, 0.6338], ["Al", "1c", 0.5, 0.5, 0.5], ["Si", "1d", 0, 0, 0.5], ["Si", "2g", 0, 0.5, 0.8771]], "relaxed_in": "r²SCAN", "starting_structure": "a calculated one from the Alexandria database"}, "ground_state": {"method": "r²SCAN", "program": "dft", "energy_above_hull_meV_per_atom": 45, "magnetic_order": "none"}, "notes_on_the_results": {"notes": ["The free electrons' plasma energy is 3.83 eV (4.4 across c and 2.4 along c). The plasmon is given for light polarised across c, where the crystal conducts best. That polarisation's ε₁ first rises through zero at 1.87 eV, but with an ε₂ of 16 that is too damped to count as a plasmon. The lowest zero that is sharp, or has little loss, is the plasmon at 15.33 eV.", "For light polarised across c, the ε₂ of the transitions between bands is already over 1 at 0.3 eV, the lowest energy that is looked at, so no onset is given. A clear window, in which it stays under 1 just above the plasmon, is looked for only where the plasmon lies under 5 eV.", "At 633 nm, by axis, ε is 0.24 + 16i across c and −5.8 + 9.1i along c. Depending on the polarisation, it reflects 50% across c and 58% along c, a contrast of 8 points.", "The absorption of a small sphere of it in water has no strong, clear peak between 0.5 and 5 eV, but rises to 48 μm² per μm³ by 5 eV. The sphere's plasmon needs ε₁ near −3.5 and a small ε₂.", "From 5.19 eV to 7.18 eV, ε₁ is negative for one polarisation and positive for another, and that is the widest of several such stretches. But to count as hyperbolic it has to be larger in size than ε₂ in both, and no such range is 0.05 eV wide. Within that stretch it comes nearest at 5.52 eV, where ε is 0.99 + 6.6i across c and −1.4 + 7.9i along c."]}, "run_times": {"this_property": ["r²SCAN single point with independent-particle optics (10 atoms, 384 k-points, 192-point k-mesh for the optics, 153 bands, k·p interpolation between the k-points): 1.9 min on 4 vCPUs (AMD EPYC)."]}}